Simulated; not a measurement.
{"property": "core-level binding energies and their shifts (XPS)", "surface": "bare Ru(0001)", "species": "triazole (1,2,4-triazole), adsorbed whole. 3 of its N are each bonded to 1 Ru of the surface; 2 of its C are each bonded to 1 Ru of the surface.", "structure_from": "r²SCAN+rVV10 in our DFT code relaxed it, after a search with a learned potential. It's the lowest structure found in which the adsorbate stays whole, and its reactions, which may lead lower, weren't searched for. In that functional it lies at -1.61 eV from the clean slab and the free adsorbate.", "series": ["Core levels after adsorption of aromatic rings on bare Ru(0001), changing the ring", "Core levels after adsorption of triazole on the close-packed faces of bare metals, changing the metal", "Core levels after adsorption of triazole on the metals, nitrides and oxides that meet in selective deposition, changing the surface", "Core levels after adsorption of triazole on Ru(0001), changing how the surface is ended"], "slab": "The slab was cut from the bulk crystal, with 4 atomic layers. The lowest 2 are held at the bulk's places. Here its cell has 64 Ru, 2 C, 3 N and 3 H in all, on 1.01 nm², which makes 0.99 of the added species per nm².", "definition": "A binding energy is the energy that takes one electron out of that atom's core shell, with the other electrons relaxed and the nuclei held, as in the main line of an X-ray photoelectron spectrum (XPS). It counts from the Fermi level. For a shift from a gas, the clean face's work function is added. A shift is this line less the other, so that a positive one is a higher binding energy. Its initial-state part is the change in the depth of the shell's Kohn–Sham level without a hole, and its final-state part is the rest, which is negative where the hole is better screened. Satellites, multiplets and vibrations are left out.", "method": "Plane-wave PAW DFT in VASP 6.6.1, in r²SCAN, RPBE and PBEsol, all on that one structure, with a cutoff of 450 eV, real-space projectors, Gaussian smearing of 0.15 eV, a shifted 3×3 mesh, and the Coulomb kernel cut off across the vacuum. The PAW files are Ru, C, N_GW and H. Each energy is the difference of two self-consistent total energies, with and without the hole (ΔSCF). The hole is spherical and has no spin, and the rest of the core is frozen. The runs have no spin. The electron goes to the Fermi level. Our own classical correction, for a charge and its mirror image with the calculated dipole, takes out the repulsion of the hole's periodic images. Charges are Bader's, from critic2, and count the hole's own. They're only a rough guide to a shift, since a hole makes its atom's basin swell, and the border between two atoms of one element moves easily. So a species' gain of Bader electrons overstates what the hole draws from the slab, most of all where its atom is bonded to the surface. A bond here is a distance within about 0.4 Å of the sum of two covalent radii.", "scale": "The calculation gives only differences, so each functional is made to match one measured line of each element, which no shift depends on: N 1s at 405.52 eV in NH3 gas (as given by Jana and Herbert, 2023); C 1s at 290.84 eV in CH4 gas (as given by Wang and Chong, 2025); Ru 3d5/2 at 280 eV from the Fermi level in ruthenium (as given by the X-Ray Data Booklet).", "known_errors": "Our lab check was on faces of metals, clean and with atoms or small molecules. r²SCAN missed 19 measured shifts of the substrate's own top atoms by 0.07 eV on average, or 20% of their mean size (RPBE by 0.06 eV and PBEsol by 0.06 eV), and by 0.1 at most, and had the right sign in 15 of the 15 of 0.2 eV or more. It missed 34 binding energies by 0.20 eV on average, or 0.05% (RPBE by 0.26 eV and PBEsol by 0.27 eV), and by 0.7 at most. In a change of those from one species or surface to another it missed by 0.29 eV, or 23% of the changes' mean size. That met our own marks. It had no case like this one, with such a species on this sort of substrate, so these values' errors may be larger. On the molecules by which we chose the PAW files, r²SCAN's shifts differed on average from those of all-electron PySCF, whose whole core relaxes, by 0.04 eV for N (1%; 8 molecules; 0.02 eV in the final-state part alone), 0.05 eV for C (1%; 10 molecules; 0.03 eV in the final-state part alone) and 0.34 eV for Ru (5%; 3 molecules; 0.07 eV in the final-state part alone). In tests on Al, Cu or Ru, a line moved by 0.02 eV on average and 0.07 at most with the holes twice as far apart, at the same coverage (6 holes, in PBEsol); by 0.01 eV on average and 0.02 at most with a finer k-mesh (6 holes, in PBEsol); by 0.04 eV on average and 0.14 at most with a cutoff of 600 eV and exact projectors (6 holes, in r²SCAN). At the top of a tall species the holes' distance moved one by 0.11 eV. No thicker slab of a metal was tested. No shift of a surface species from a free molecule was checked against measurements, and such a one also has the error of the face's vacuum level. The lines are for this coverage, and include the field of the species in the other cells. In three PBEsol tests outside metals, a quarter of the coverage moved a line by 0.14 to 0.37 eV, or 14 to 27% of the species' change to the vacuum level. A line also depends on its structure: bonds 0.02 Å shorter moved one molecule's Hf 4f by 0.22 eV.", "substrate": {"about": "Its own lines are of a hole in a supercell of 96 atoms of the bulk crystal, at the slab's calculated lattice. The scales' crystals have lattices of their own, so even a pure metal's line can differ a little from the one that sets its scale.", "binding_energy_eV": {"Ru 3d5/2": {"r²SCAN": 279.99, "RPBE": 280.0, "PBEsol": 279.99}}, "clean_face's_work_function_eV": {"r²SCAN": 5.05, "RPBE": 4.87, "PBEsol": 5.17}, "work_function_with_the_species_in_r²SCAN_eV": 4.23}, "lines": [{"line": "N 1s", "atom": "N1", "which_is": "N in triazole, bonded to H, C and N, and to Ru of the surface", "atoms_like_it_with_itself": 1, "bond_lengths_ang": {"H": [1.02], "C": [1.45], "N": [1.45], "surface Ru": [2.12]}, "height_over_the_clean_face's_outermost_heavy_atom_ang": 2.0, "binding_energy_eV": {"r²SCAN": 400.61, "RPBE": 400.61, "PBEsol": 400.72}, "shifts": [{"from": "free triazole's N bonded to H, C and N", "eV": {"r²SCAN": -1.99, "RPBE": -2.04, "PBEsol": -1.81}, "final-state_part_in_r²SCAN_eV": -3.29}], "in_r²SCAN": {"bader_charge_without_and_with_the_hole_e": [-0.83, -0.94], "species'_gain_of_bader_electrons_with_the_hole": 0.75, "correction_for_the_hole's_images_already_included_eV": -0.01}}, {"line": "C 1s", "atom": "C2", "which_is": "C in triazole, bonded to H and 2 N, and to Ru of the surface", "atoms_like_it_with_itself": 2, "bond_lengths_ang": {"H": [1.08], "N": [1.36, 1.37], "surface Ru": [2.52]}, "height_over_the_clean_face's_outermost_heavy_atom_ang": 2.2, "binding_energy_eV": {"r²SCAN": 285.77, "RPBE": 285.71, "PBEsol": 285.82}, "shifts": [{"from": "free triazole's C bonded to H and 2 N (the one at 292.12 eV in r²SCAN, 1.32 and 1.36 Å from its heavy neighbours)", "eV": {"RPBE": -1.4, "PBEsol": -1.16}, "initial-state_part_in_r²SCAN_eV": 2.32, "final-state_part_in_r²SCAN_eV": -3.62}], "in_r²SCAN": {"bader_charge_without_and_with_the_hole_e": [0.88, -0.38], "species'_gain_of_bader_electrons_with_the_hole": 0.87, "range_of_the_like_atoms'_initial-state_shifts_from_this_one_eV": [0.0, 0.18], "correction_for_the_hole's_images_already_included_eV": 0.0}}, {"line": "N 1s", "atom": "N3", "which_is": "N in triazole, bonded to C and N, and to Ru of the surface", "atoms_like_it_with_itself": 1, "bond_lengths_ang": {"C": [1.36], "N": [1.45], "surface Ru": [2.18]}, "height_over_the_clean_face's_outermost_heavy_atom_ang": 2.1, "binding_energy_eV": {"r²SCAN": 398.87, "RPBE": 398.87, "PBEsol": 399.02}, "shifts": [{"from": "free triazole's N bonded to C and N", "eV": {"r²SCAN": -1.87, "RPBE": -1.96, "PBEsol": -1.72}, "initial-state_part_in_r²SCAN_eV": 1.7, "final-state_part_in_r²SCAN_eV": -3.57}], "in_r²SCAN": {"bader_charge_without_and_with_the_hole_e": [-0.76, -0.81], "species'_gain_of_bader_electrons_with_the_hole": 0.82, "correction_for_the_hole's_images_already_included_eV": 0.0}}, {"line": "N 1s", "atom": "N4", "which_is": "N in triazole, bonded to 2 C, and to Ru of the surface", "atoms_like_it_with_itself": 1, "bond_lengths_ang": {"C": [1.37, 1.38], "surface Ru": [2.14]}, "height_over_the_clean_face's_outermost_heavy_atom_ang": 2.2, "binding_energy_eV": {"r²SCAN": 398.4, "RPBE": 398.39, "PBEsol": 398.53}, "shifts": [{"from": "free triazole's N bonded to 2 C", "eV": {"r²SCAN": -1.56, "RPBE": -1.65, "PBEsol": -1.41}, "initial-state_part_in_r²SCAN_eV": 1.99, "final-state_part_in_r²SCAN_eV": -3.55}], "in_r²SCAN": {"bader_charge_without_and_with_the_hole_e": [-1.16, -1.16], "species'_gain_of_bader_electrons_with_the_hole": 0.83, "correction_for_the_hole's_images_already_included_eV": 0.0}}, {"line": "Ru 3d5/2", "atom": "Ru5", "which_is": "surface Ru bonded to 9 Ru, and to N and C of the species", "atoms_like_it_with_itself": 2, "bond_lengths_ang": {"Ru": "2.60 to 2.80", "species N": [2.18], "species C": [2.52]}, "height_over_the_clean_face's_outermost_heavy_atom_ang": 0.1, "binding_energy_eV": {"r²SCAN": 279.74, "RPBE": 279.76, "PBEsol": 279.78}, "shifts": [{"from": "the substrate's own line", "eV": {"r²SCAN": -0.26, "RPBE": -0.24, "PBEsol": -0.21}, "initial-state_part_in_r²SCAN_eV": -0.23, "final-state_part_in_r²SCAN_eV": -0.03}], "in_r²SCAN": {"bader_charge_without_and_with_the_hole_e": [0.12, -0.17], "range_of_the_like_atoms'_initial-state_shifts_from_this_one_eV": [0.0, 0.07], "correction_for_the_hole's_images_already_included_eV": 0.0}}, {"line": "Ru 3d5/2", "atom": "Ru6", "which_is": "surface Ru bonded to 9 Ru, and to N of the species", "atoms_like_it_with_itself": 1, "bond_lengths_ang": {"Ru": "2.56 to 2.78", "species N": [2.12]}, "height_over_the_clean_face's_outermost_heavy_atom_ang": 0.0, "binding_energy_eV": {"r²SCAN": 279.82, "RPBE": 279.83, "PBEsol": 279.84}, "shifts": [{"from": "the substrate's own line", "eV": {"r²SCAN": -0.18, "RPBE": -0.17, "PBEsol": -0.15}, "initial-state_part_in_r²SCAN_eV": -0.17, "final-state_part_in_r²SCAN_eV": -0.01}], "in_r²SCAN": {"bader_charge_without_and_with_the_hole_e": [0.12, -0.17], "correction_for_the_hole's_images_already_included_eV": 0.0}}], "agreement_of_the_functionals": {"shifts_whose_sign_they_agree_on": 6, "shifts_whose_sign_they_disagree_on": 0, "their_mean_span": "0.17 eV, or 14% of the shifts' mean size"}, "clean_face's_top_atoms'_binding_energies_in_r²SCAN_eV": ["Ru bonded to 9 Ru, 0.0 Å deep: 279.65", "Ru bonded to 12 Ru, 2.0 Å deep: 280.16"], "structure": {"about": "In Å, with z along the outward normal. The atoms with lines are numbered, and the rest of the species and the slab's nearest atoms follow.", "cell_ang": [[10.788, 0.0, 0.0], [-5.394, 9.343, 0.0], [0.0, 0.0, 20.0]], "atoms": ["N1 0.00 0.00 0.00", "C2 -1.91 1.09 0.13", "N3 -0.57 1.33 0.11", "N4 -2.29 -0.23 0.17", "Ru5 -0.82 1.95 -1.96", "Ru6 0.53 -0.37 -2.02", "C -1.12 -0.92 -0.05", "H -2.60 1.87 0.43", "H -0.97 -1.90 0.40", "H 0.70 -0.15 0.72", "Ru -2.25 -0.45 -1.96", "Ru 1.85 0.38 -4.09", "Ru -0.86 -2.77 -2.02", "Ru 0.49 2.72 -4.08", "Ru -0.87 0.38 -4.09", "Ru 0.50 -1.96 -4.09", "Ru -2.20 2.72 -4.09", "Ru -3.59 1.97 -2.04", "Ru 3.20 -0.40 -2.04", "Ru 0.49 4.29 -2.04", "Ru 1.88 1.97 -2.05", "Ru -2.22 4.30 -2.04", "Ru 1.86 -2.75 -2.04", "Ru 5.85 -0.40 -2.04"]}, "run_times": ["the ground state of a slab in VASP, in PBEsol and then RPBE and then r²SCAN (72 atoms): 1,223 s on 16 vCPUs (Intel Xeon).", "a core hole of a slab in VASP, in PBEsol and then RPBE and then r²SCAN, 6 runs (72 atoms): 1,438 to 2,397 s each on 16 vCPUs (AMD EPYC)."]}